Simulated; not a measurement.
{"formula": "Tl2HgBe2F8", "space_group": "R-3m", "property": "relaxed structure and formation energy", "method": {"name": "r²SCAN+rVV10", "program": "our DFT code", "known_error": "On layered crystals in our tests, it missed measured formation enthalpies by 0.08 eV per atom and volumes by 1.9% on average; but in 131 F-rich crystals, r²SCAN+rVV10, mostly without a U, made every volume smaller than the measured one, by 6% on average. Its competing phases and elements may have used any of our builds. Put on one zero, their energies agreed within 0.13 meV per atom in nine of ten, but about one magnetic run in fifty ended in another state."}, "notes": ["A learned potential took the relaxation's first steps, and DFT finished it. No distortion of lower symmetry was looked for, except any that an order of spins or orbitals brings, so the crystal may be unstable against one.", "The values with spin–orbit coupling rest on a further run, with no atom moved. All the others leave it out. In our tests on six compounds, our DFT code and VASP differed by 0.01 eV per atom on average in the coupling's effect on the formation energy.", "The hull is built from a list of measured and predicted phases of these elements, in the same method. Most of those were relaxed by a learned potential and then loosely by DFT, which in a few left the potential's cell as it was.", "Without spin–orbit coupling, which lowers free atoms of Tl, Pb, Bi and Po, the cohesive energy is too high.", "A label such as F1 counts that element's sites, in the structure's order.", "Our list of phases has no other structure of this formula, so none was compared.", "Without spin–orbit coupling, the gap in r²SCAN+rVV10 of a halide of Tl or Pb is typically about 10% too narrow."], "structure": {"cell": {"a": 5.323, "c": 21.931}, "sites": [["Tl", "6c", 0, 0, 0.2064], ["Hg", "3a", 0, 0, 0], ["Be", "6c", 0, 0, 0.3876], ["F", "6c", 0, 0, 0.3185], ["F", "18h", 0.1585, 0.8415, 0.588]], "relaxed_in": "r²SCAN+rVV10", "before_relaxation": {"source": "a calculated one, made by putting other elements into a structure from the Materials Project or the Crystallography Open Database and relaxing it with the learned potential PET-OMat", "space_group": "R-3m", "cell": {"a": 5.516, "c": 23.285}, "sites": [["Tl", "6c", 0, 0, 0.2138], ["Hg", "3a", 0, 0, 0], ["Be", "6c", 0, 0, 0.3846], ["F", "6c", 0, 0, 0.3188], ["F", "18h", 0.1562, 0.8438, 0.5923]]}}, "values": {"formation_energy_eV_per_atom": -2.63, "energy_above_hull_meV_per_atom": 2, "cohesive_energy_eV_per_atom": 4.19, "band_gap_eV": 3.1, "gap_is_direct": false, "least_direct_gap_eV": 3.18, "density_g_per_cm3": 7.21, "volume_Å3_per_atom": 13.8, "magnetic_order": "none", "formation_energy_with_spin_orbit_eV_per_atom": -2.595, "band_gap_with_spin_orbit_eV": 3.09, "least_direct_gap_with_spin_orbit_eV": 3.17, "dimensions_of_bonding": 2, "is_polar": false, "nearest_neighbours_Å": {"Be–F": 1.51, "Hg–F": 2.36, "Tl–F": 2.46}, "neighbours": {"Tl": "7 F (1 at 2.46 and 6 at 2.86 Å) [3 more F at 3.23 Å]", "Hg": "6 F at 2.36 Å", "Be": "4 F (1 at 1.51 and 3 at 1.56 Å) [BeF₄ tetrahedron]", "F1": "1 Be at 1.51 Å and 1 Tl at 2.46 Å", "F2": "1 Be at 1.56 Å, 1 Hg at 2.36 Å and 2 Tl at 2.86 Å"}, "shortest_distances_of_other_pairs_Å": {"Hg–Be": 3.3, "Tl–Be": 3.46, "Tl–Tl": 3.53, "Be–Be": 3.89}, "lowest_mixture_of_other_formulas": [{"formula": "TlBeF3", "space_group": "Pnma", "share_of_atoms": 0.769, "formation_energy_eV_per_atom": -2.923, "structure_is_from": "Alexandria"}, {"formula": "HgF2", "space_group": "Pnma", "share_of_atoms": 0.231, "formation_energy_eV_per_atom": -1.662, "structure_is_from": "the Materials Project"}], "energy_above_that_mixture_meV_per_atom": 2}, "notes_on_the_results": {"notes": ["Through its 7 F, Tl shares edges with 3 Hg and 3 Be, and corners with 6 Tl and 1 Be. Through its 6 F, Hg shares edges with 6 Tl, and corners with 6 Be. Through its 4 F, Be shares edges with 3 Tl, and corners with 1 Tl and 3 Hg.", "The strongest bonds, judged by their lengths, form layers, and the shortest contact between those is Tl–F at 3.23 Å.", "The formation energy is relative to hcp Tl, solid Hg, hcp Be and F₂ molecules.", "The HgF₂ in the mixture lies 8 meV per atom below a measured form, which is in space group Fm-3m (COD 1010580).", "No moments survive from a start with parallel spins.", "The band gap is indirect, from a point near k = (0.03, 0.18, 0.19) to the zone-boundary point k = (0, 0, 1.5). The least direct gap lies at Γ. Here k is in the reciprocal axes of the conventional cell."]}, "run_times": {"relaxation_and_ground_state": ["Our DFT code, r²SCAN+rVV10 single point, 2 runs (13 atoms): 6 s (32 k-points) and 9 s (49 k-points, spin-polarised) on 4 vCPUs (Intel Xeon).", "Our DFT code, r²SCAN+rVV10 relaxation, 2 runs (13 atoms): 10 s (49 k-points, 7 steps) and 10 s (196 k-points, 2 steps) on 4 vCPUs.", "Our DFT code, r²SCAN+rVV10 single point with band energies, 3 runs (13 atoms, 108 k-points): from 8 s (bands at 21 k-points) to 31 s (bands at 15 k-points) on 4 vCPUs (AMD EPYC), summing to 48 s.", "Our DFT code, r²SCAN+rVV10+SOC single point with band energies (13 atoms, 32 k-points, bands at 11 k-points): 22 s on 4 vCPUs (Intel Xeon Platinum 8488C).", "Together these used 7.0 vCPU-minutes."]}}